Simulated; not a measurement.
{"formula": "MgCd2MnTe4", "space_group": "Pmm2", "property": "magnetic ground state among collinear orders", "method": {"name": "r²SCAN+rVV10", "program": "dft", "known_error": "On insulators without a U in our tests, it told rightly whether a magnet has a net moment or is an antiferromagnet in 124 of 135, missed measured ordered moments by 0.4 μB on average, and gave an order to 9 of 22 that really have none. Its competing phases and elements may have used any of our builds. Put on one zero, their energies agreed within 0.13 meV per atom in nine of ten, but about one magnetic run in fifty ended in another state."}, "notes": ["The moments are spins alone, and a site's is that within a sphere whose radius is about 0.4 of its atom's shortest bond.", "The values with spin–orbit coupling rest on a further run, with no atom moved and the spins started along c. All the others leave it out.", "Without a U, the gap in r²SCAN+rVV10 of a compound with moments on an open d shell can be several times too narrow.", "With spin–orbit coupling a gap in r²SCAN+rVV10 is usually too narrow, so it needn't be nearer the real one than the gap without."], "caution": "Some of these results are doubtful; see the notes after them.", "values": {"magnetic_order": "antiferromagnetic", "kind_of_order_is_decided_in_this_method": true, "net_moment_μB_per_formula_unit": 0.0, "site_moments_μB": {"Mn": [4.37, -4.37]}, "with_spin_orbit": {"sizes_of_spin_moments_μB": {"Mn": 4.37}}, "without_it_on_the_same_k_points": {"sizes_of_spin_moments_μB": {"Mn": 4.37}}, "list_of_orders": [{"order": "the ground state's order (spins opposed in all of the Mn–Mn pairs at 4.57 Å, none at 6.42 Å and all at 9.13 Å)", "energy_meV_per_magnetic_atom": -29}, {"order": "spins opposed in all of the Mn–Mn pairs at 4.57 Å, none at 6.42 Å and none at 9.13 Å", "energy_meV_per_magnetic_atom": -28}, {"order": "spins opposed in all of the Mn–Mn pairs at 4.57 Å, all at 6.42 Å and all at 9.13 Å", "energy_meV_per_magnetic_atom": -28}, {"order": "spins opposed in all of the Mn–Mn pairs at 4.57 Å, all at 6.42 Å and none at 9.13 Å", "energy_meV_per_magnetic_atom": -26}, {"order": "parallel spins", "energy_meV_per_magnetic_atom": 0}]}, "structure": {"cell": {"a": 4.556, "b": 9.121, "c": 6.42}, "sites": [["Mg", "1a", 0, 0, 0], ["Cd", "2h", 0.5, 0.253, 0.4998], ["Mn", "1b", 0, 0.5, 0.9986], ["Te", "1c", 0.5, 0, 0.7526], ["Te", "1d", 0.5, 0.5, 0.7651], ["Te", "2g", 0, 0.2546, 0.2403]], "relaxed_in": "r²SCAN+rVV10", "starting_structure": "a calculated one, made by putting other elements into a structure from the Materials Project or the Crystallography Open Database and relaxing it with the learned potential PET-OMat"}, "ground_state": {"method": "r²SCAN+rVV10", "program": "dft", "energy_above_hull_meV_per_atom": 11}, "notes_on_the_results": {"notes": ["By their coarse meshes of k-points, the list's energies can be several meV off.", "Spins are opposed in all of the Mn–Mn pairs at 4.56 Å and in none at 6.42 Å. The spins form alternating (110) layers, 4.1 Å apart.", "This is the lowest state found from eight collinear starts. The list's distances and energies, per Mn, are from rougher runs with fewer k-points, on the structure relaxed from parallel spins. With the two compared states relaxed and with the full k-points, this state lies 28 meV per Mn below parallel spins. The list leaves out further states, from −4.3 up."]}}